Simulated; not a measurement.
{"subject": "a clean grain boundary", "material": "Cu (fcc)", "boundary": "Σ3 (552)/(112)[1-10] asymmetric tilt boundary", "method": "Plane-wave PAW DFT in our DFT code, at 0 K, without vibrations or spin–orbit coupling. The cell is a periodic bicrystal of 125 atoms, with two equivalent boundaries about 15 Å apart. r²SCAN relaxed its atoms (to 0.01 eV/Å, from a shaken start in place of the program's test for saddles) and its third vector, with the other two held at r²SCAN's bulk lattice. The boundary's energy is the bicrystal's excess over the perfect crystal, on the same k-points in the plane. The work of separation is the energy to part one boundary into two faces in the same repeat, so it has no plastic work and no larger reconstruction. The faces are as the cut leaves them, and may keep part of the boundary. r²SCAN relaxed the faces on a coarser mesh, and their energy is on the bicrystal's. The values in PBEsol and RPBE are single points on r²SCAN's structures, scaled evenly to each method's own bulk volume. The bicrystal's mesh has 72 k-points, a Gaussian smearing of 0.15 eV is extrapolated to none, and the smooth cutoff's middle is 450 eV in r²SCAN, 450 eV in PBEsol and 450 eV in RPBE. The search for lower electronic states was on for these energies.", "search": "Potentials only proposed the structures. 3,967 trials, many with annealing, varied the grains' slide and the boundary's number of atoms, in repeats of up to 2 coincidence cells. Most ran on the learned potential NEP89, and the learned potential PET-MAD ranked the best. The first two searches, which were independent, ended on the same energy. r²SCAN relaxed 3 candidates, and this is the lowest that ended soundly, or the simplest within 0.003 J/m² plus 0.7% of it. The cut is the weakest that the potential found among 94 flat and wavy ones, with the two weakest compared in r²SCAN.", "lab_check": "This sort missed its lab check, of clean boundaries in metals. The median of three of our higher-energy boundaries stood for a polycrystal. The energies were measured hot, and ours are at 0 K. Works of separation are unchecked.", "our_tests": "These are of samples from all our crystals. Of 62 boundaries searched again, about three times as long and from other seeds, 4 fell by 3 to 5% in energy and no other by over 1%. In 30, grains 1.7 times as thick changed the energy by 1.3% on average (at most 6.5%), and the excess volume by 0.03 Å (10% of its mean). Relaxing 13 again, with no symmetry and the program's own tolerances and test for saddles, left 12 within 0.5%, while one grain of the other transformed. On six, VASP's r²SCAN was within 3% of our DFT code's in the work of separation, and in the energy within 4%, or 0.003 J/m² for a twin of 0.02.", "geometry": {"disorientation_deg": 60.0, "lower_grain's_directions": {"x": "[1-10]", "y": "[11-5]"}, "r²SCAN_lattice_constants_A": [3.576, 3.576, 3.576], "in_series": ["the misorientation of the (111) twin, on other planes through [1-10], at 19.5° (the plane's inclination to (111))"]}, "boundary_energy_J_m2": {"r²SCAN": 0.318, "PBEsol": 0.326, "RPBE": 0.257}, "work_of_separation_J_m2": {"r²SCAN": 3.28, "PBEsol": 3.45, "RPBE": 2.34}, "agreement": "The methods agree on the sign of the boundary's energy, and span 22% of r²SCAN's value. The methods agree on the sign of the work of separation, and span 34% of r²SCAN's value.", "r²SCAN_form": {"about": "A bond joins atoms within 3.05 Å. An atom is disturbed if its nearest shells, of twelve or more atoms, lie, as a root mean square, over a tenth of the shortest bond from their places in either grain. A hole's radius is the distance from its middle to the nearest nucleus. Counts are for one boundary.", "excess_volume_A3_per_A2": 0.1, "repeat_in_coincidence_cells": 1, "repeat's_area_A2": 47.0, "the_boundary's_plane_is": "no mirror or glide plane", "disturbed_atoms_per_nm2": 27.7, "net_bonds_missing_per_nm2": 2.1, "bonds_cut_in_separation_per_nm2": 59.6, "shortest_distances_A": {"bicrystal": {"Cu–Cu": 2.43}, "bulk": {"Cu–Cu": 2.53}}, "roomiest_hole's_radius_A": {"bicrystal": 1.9, "bulk": 1.79}}, "r²SCAN_sites": {"about": "The 12 most disturbed of the boundary's unlike sites, and then the bulk's.", "columns": ["element", "height_over_the_boundary_A", "in_each_repeat", "bonds", "shortest_bond_A", "mean_bond_A", "voronoi_volume_A3", "bader_charge_e"], "rows": [["Cu", 1.65, 1, 12, 2.46, 2.52, 11.3, -0.01], ["Cu", 0.9, 1, 12, 2.47, 2.53, 11.4, -0.01], ["Cu", 0.16, 1, 12, 2.48, 2.53, 11.4, -0.01], ["Cu", -0.58, 1, 12, 2.48, 2.53, 11.4, -0.01], ["Cu", 0.79, 1, 11, 2.44, 2.54, 12.0, 0.0], ["Cu", -1.33, 1, 12, 2.46, 2.53, 11.3, -0.01], ["Cu", 0.02, 1, 11, 2.43, 2.52, 11.8, 0.0], ["Cu", 2.42, 1, 11, 2.44, 2.49, 11.5, -0.01], ["Cu", -2.06, 1, 12, 2.45, 2.54, 11.2, -0.02], ["Cu", -1.41, 1, 13, 2.53, 2.64, 12.6, 0.02], ["Cu", -0.78, 1, 13, 2.44, 2.65, 12.5, 0.03], ["Cu", -2.75, 1, 11, 2.45, 2.49, 11.3, -0.03], ["Cu", "bulk", null, 12, 2.53, 2.53, 11.4, 0.0]]}, "r²SCAN_other_forms": [{"repeat_in_coincidence_cells": 1, "boundary_energy_J_m2": 0.319, "excess_volume_A3_per_A2": 0.08}, {"repeat_in_coincidence_cells": 1, "boundary_energy_J_m2": 0.32, "excess_volume_A3_per_A2": 0.12}], "r²SCAN_structure": {"about": "The relaxed bicrystal, in Cartesian Å. One boundary lies at z = 15.31, and the other at about 0.", "cell": [[2.528, 0.0, 0.0], [0.0, 18.58, 0.0], [1.264, -0.087, 30.618]], "atoms": ["Cu 1.26 9.16 0.06", "Cu 2.53 3.55 0.19", "Cu 1.26 15.69 0.22", "Cu 2.53 11.19 0.80", "Cu 1.26 5.61 0.97", "Cu 2.53 17.94 1.00", "Cu 1.26 13.20 1.54", "Cu 1.26 1.82 1.63", "Cu 2.53 7.67 1.72", "Cu 2.53 15.18 2.28", "Cu 1.26 9.73 2.47", "Cu 2.53 4.04 2.57", "Cu 1.26 17.17 2.96", "Cu 2.53 11.77 3.22", "Cu 1.26 6.18 3.35", "Cu 2.53 0.65 3.49", "Cu 1.26 13.80 3.98", "Cu 2.53 8.28 4.12", "Cu 1.26 2.68 4.23", "Cu 2.53 15.84 4.70", "Cu 1.26 10.35 4.88", "Cu 2.53 4.76 5.00", "Cu 1.26 17.91 5.33", "Cu 2.53 12.41 5.65", "Cu 1.26 6.86 5.77", "Cu 2.53 1.37 5.99", "Cu 1.26 14.46 6.40", "Cu 2.53 8.94 6.54", "Cu 1.26 3.42 6.70", "Cu 2.53 16.53 7.09", "Cu 1.26 11.02 7.32", "Cu 2.53 5.49 7.44", "Cu 1.26 0.00 7.76", "Cu 2.53 13.09 8.08", "Cu 1.26 7.56 8.20", "Cu 2.53 2.05 8.43", "Cu 1.26 15.16 8.82", "Cu 2.53 9.63 8.98", "Cu 1.26 4.12 9.12", "Cu 2.53 17.21 9.53", "Cu 1.26 11.72 9.76", "Cu 2.53 6.17 9.87", "Cu 1.26 0.67 10.19", "Cu 2.53 13.82 10.52", "Cu 1.26 8.23 10.64", "Cu 2.53 2.74 10.82", "Cu 1.26 15.90 11.29", "Cu 2.53 10.30 11.41", "Cu 1.26 4.78 11.54", "Cu 2.53 17.93 12.03", "Cu 1.26 12.40 12.17", "Cu 2.53 6.81 12.30", "Cu 1.26 1.41 12.56", "Cu 2.53 14.54 12.96", "Cu 1.26 8.85 13.05", "Cu 2.53 3.40 13.24", "Cu 2.53 10.91 13.80", "Cu 1.26 16.76 13.90", "Cu 1.26 5.38 13.98", "Cu 2.53 0.64 14.53", "Cu 1.26 12.97 14.56", "Cu 2.53 7.39 14.72", "Cu 1.26 2.89 15.30", "Cu 2.53 15.03 15.33", "Cu 1.26 9.42 15.47", "Cu 2.53 5.06 16.08", "Cu 2.53 17.36 16.10", "Cu 2.53 11.46 16.21", "Cu 1.26 0.89 16.76", "Cu 1.26 7.18 16.85", "Cu 1.26 13.48 16.96", "Cu 2.53 3.00 17.50", "Cu 2.53 9.26 17.61", "Cu 2.53 15.48 17.73", "Cu 1.26 5.09 18.27", "Cu 1.26 17.52 18.33", "Cu 1.26 11.33 18.37", "Cu 2.53 0.99 19.01", "Cu 2.53 7.17 19.03", "Cu 2.53 13.38 19.14", "Cu 1.26 3.05 19.72", "Cu 1.26 9.24 19.79", "Cu 1.26 15.45 19.88", "Cu 2.53 5.11 20.46", "Cu 2.53 17.52 20.53", "Cu 2.53 11.31 20.55", "Cu 1.26 0.99 21.21", "Cu 1.26 7.18 21.22", "Cu 1.26 13.37 21.31", "Cu 2.53 3.05 21.92", "Cu 2.53 9.24 21.98", "Cu 2.53 15.44 22.04", "Cu 1.26 5.12 22.65", "Cu 1.26 17.51 22.73", "Cu 1.26 11.31 22.74", "Cu 2.53 7.18 23.40", "Cu 2.53 0.99 23.41", "Cu 2.53 13.38 23.49", "Cu 1.26 3.05 24.10", "Cu 1.26 9.25 24.16", "Cu 1.26 15.44 24.23", "Cu 2.53 5.12 24.83", "Cu 2.53 17.50 24.93", "Cu 2.53 11.32 24.93", "Cu 1.26 7.19 25.59", "Cu 1.26 0.98 25.61", "Cu 1.26 13.38 25.68", "Cu 2.53 3.04 26.26", "Cu 2.53 9.25 26.35", "Cu 2.53 15.45 26.42", "Cu 1.26 5.11 27.00", "Cu 1.26 11.32 27.11", "Cu 1.26 17.50 27.14", "Cu 2.53 7.16 27.77", "Cu 2.53 0.97 27.81", "Cu 2.53 13.40 27.88", "Cu 1.26 3.01 28.41", "Cu 1.26 9.23 28.53", "Cu 1.26 15.50 28.64", "Cu 2.53 5.01 29.18", "Cu 2.53 11.32 29.29", "Cu 2.53 17.60 29.38", "Cu 1.26 7.04 29.93", "Cu 1.26 1.14 30.04", "Cu 1.26 13.43 30.06"]}, "run_times": ["search for the boundary's low forms, on the learned potential NEP89 (in LAMMPS) and the learned potential PET-MAD, 2 runs: 1,473 to 1,506 s each on 16 vCPUs (AMD EPYC, Intel Xeon).", "r²SCAN relaxation of the bulk, in our DFT code (1 atoms): 13 s on 16 vCPUs (AMD EPYC).", "r²SCAN relaxation of one form of the boundary, with single points of it and of the perfect crystal, in our DFT code, 3 runs (125 to 129 atoms): 881 to 1,533 s each on 16 vCPUs (AMD EPYC, Intel Xeon).", "r²SCAN single points of the bicrystal and the perfect crystal, in our DFT code, 3 runs (125 to 129 atoms): 4,925 to 8,452 s each on 32 vCPUs (AMD EPYC, Intel Xeon).", "search for the weakest cut, on the learned potential PET-MAD (125 atoms): 68 s on 16 vCPUs (Intel Xeon).", "r²SCAN relaxation and single point of the cleaved cell, in our DFT code, 2 runs (125 atoms): 1,020 to 1,924 s each on 32 vCPUs (AMD EPYC, Intel Xeon).", "PBEsol relaxation of the bulk, in our DFT code (1 atoms): 12 s on 16 vCPUs (AMD EPYC).", "PBEsol single points of the bicrystal and the perfect crystal, in our DFT code, in which at least one calculation stopped for want of memory: 923 s on 16 vCPUs (AMD EPYC).", "PBEsol single points of the bicrystal and the perfect crystal, in our DFT code (125 atoms): 2,522 s on 32 vCPUs (Intel Xeon).", "PBEsol single point of the cleaved cell, in our DFT code (125 atoms): 541 s on 32 vCPUs (AMD EPYC).", "RPBE relaxation of the bulk, in our DFT code (1 atoms): 13 s on 16 vCPUs (AMD EPYC).", "RPBE single points of the bicrystal and the perfect crystal, in our DFT code, in which at least one calculation stopped for want of memory: 553 s on 16 vCPUs (AMD EPYC).", "RPBE single points of the bicrystal and the perfect crystal, in our DFT code (125 atoms): 3,725 s on 32 vCPUs (AMD EPYC).", "RPBE single point of the cleaved cell, in our DFT code (125 atoms): 396 s on 32 vCPUs (AMD EPYC)."]}